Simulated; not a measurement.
{"formula": "YSc3Ag2", "space_group": "Pmc2_1", "property": "relaxed structure and formation energy", "method": {"name": "r²SCAN", "program": "our DFT code", "known_error": "On alloys and other crystals with few anions or none in our tests, it missed measured formation enthalpies by 0.05 eV per atom and volumes by 1.5% on average. Its competing phases and elements may have used any of our builds. Put on one zero, their energies agreed within 0.13 meV per atom in nine of ten, but about one magnetic run in fifty ended in another state."}, "notes": ["A learned potential took the relaxation's first steps, and DFT finished it. No distortion of lower symmetry was looked for, except any that an order of spins or orbitals brings, so the crystal may be unstable against one.", "The hull is built from a list of measured and predicted phases of these elements, in the same method. Most of those were relaxed by a learned potential and then loosely by DFT, which in a few left the potential's cell as it was.", "In our tests the cohesive energies of 22 transition metals missed by 0.4 eV per atom on average, and a compound carries its elements' errors in proportion.", "The states at the Fermi level are averaged over about 0.1 eV.", "A label such as Sc1 counts that element's sites, in the structure's order.", "The formation energy is relative to hcp Y (ferromagnetic in r²SCAN, unlike the real metal; the moments lower that metal by about 40 meV per Y atom), hcp Sc (ferromagnetic in r²SCAN, unlike the real metal; the moments lower that metal by about 40 meV per Sc atom) and fcc Ag.", "Our list of phases has no other structure of this formula, so none was compared."], "structure": {"cell": {"a": 4.808, "b": 8.537, "c": 6.767}, "sites": [["Y", "2a", 0, 0.0659, 0], ["Sc", "2a", 0, 0.3336, 0.3693], ["Sc", "2b", 0.5, 0.1818, 0.6672], ["Sc", "2b", 0.5, 0.4372, 0.0404], ["Ag", "2a", 0, 0.3559, 0.7713], ["Ag", "2b", 0.5, 0.1518, 0.265]], "relaxed_in": "r²SCAN", "before_relaxation": {"source": "a calculated one from the Alexandria database", "space_group": "Pmc2_1", "cell": {"a": 4.805, "b": 8.63, "c": 6.741}, "sites": [["Y", "2a", 0, 0.0623, 0], ["Sc", "2a", 0, 0.3313, 0.3663], ["Sc", "2b", 0.5, 0.1839, 0.6712], ["Sc", "2b", 0.5, 0.44, 0.0394], ["Ag", "2a", 0, 0.3574, 0.7747], ["Ag", "2b", 0.5, 0.1511, 0.2632]]}}, "values": {"formation_energy_eV_per_atom": -0.192, "energy_above_hull_meV_per_atom": 14, "cohesive_energy_eV_per_atom": 3.85, "band_gap_eV": 0.0, "states_at_fermi_level_per_eV_per_atom": 0.71, "unenhanced_sommerfeld_coefficient_mJ_per_K2_per_mol_of_atoms": 1.68, "density_g_per_cm3": 5.25, "volume_Å3_per_atom": 23.15, "magnetic_order": "none", "dimensions_of_bonding": 3, "is_polar": true, "nearest_neighbours_Å": {"Sc–Ag": 2.73, "Y–Ag": 2.92}, "neighbours": {"Y": "5 Ag (1 at 2.92, 2 at 3.09 and 2 at 3.43 Å), 6 Sc at 3.39 to 3.52 Å and 2 Y at 3.57 Å", "Sc1": "4 Ag (2 at 2.73 and 2 at 2.95 Å), 6 Sc (2 at 3.31 and 4 at 3.39 Å) and 2 Y at 3.39 and 3.52 Å", "Sc2": "4 Ag (1 at 2.73, 2 at 2.91 and 1 at 2.92 Å), 4 Sc (1 at 3.34, 1 at 3.36 and 2 at 3.39 Å) and 4 Y (2 at 3.40 and 2 at 3.44 Å)", "Sc3": "5 Ag (1 at 2.87, 2 at 3.09 and 2 at 3.37 Å) and 8 Sc at 3.31 to 3.55 Å", "Ag1": "8 Sc at 2.73 to 3.37 Å and 1 Y at 2.92 Å", "Ag2": "5 Sc at 2.73 to 2.95 Å and 4 Y (2 at 3.09 and 2 at 3.43 Å)"}, "lowest_mixture_of_other_formulas": [{"formula": "Sc2Ag", "space_group": "Fd-3m", "share_of_atoms": 0.5, "formation_energy_eV_per_atom": -0.195, "structure_is_from": "Alexandria"}, {"formula": "YAg", "space_group": "Pm-3m", "share_of_atoms": 0.333, "formation_energy_eV_per_atom": -0.323, "structure_is_from": "the Materials Project"}, {"formula": "Sc", "share_of_atoms": 0.167}], "energy_above_that_mixture_meV_per_atom": 14}, "repeats": [{"of": "relaxation and ground state", "report": ["VASP relaxed YSc₃Ag₂ again in r²SCAN, from our DFT code's structure but with its own starting spins, with VASP's own PAW files and energies of the elements. Our DFT code's values are in brackets.", "It has space group Pmc2_1, with a = 4.796 Å (4.808 Å), b = 8.538 Å (8.537 Å), c = 6.780 Å (6.767 Å), and no atom shifted by more than 0.006 Å within the cell.", "Formation energy: −0.194 eV per atom (−0.192).", "Volume: 23.13 Å³ per atom (23.15).", "Gap: 0.00 eV (0.00)."], "run_times": {"this_calculation": ["The learned potential PET-OMat, finite-difference Hessian to precondition DFT's relaxation (12 atoms): 11 s on 4 vCPUs (AMD EPYC)."]}}], "notes_on_the_results": {"notes": ["No lower state came from starting with parallel or opposed spins."]}, "run_times": {"relaxation_and_ground_state": ["The learned potential PET-MAD, first guess at the structure, which DFT may not use (12 atoms): 11 s on 4 vCPUs (AMD EPYC).", "Our DFT code, r²SCAN single point, 8 runs (12 atoms): from 25 s (120 k-points, light settings) to 67 s (120 k-points, spin-polarised, light settings) on 4 vCPUs (Intel Xeon), summing to 5.7 min.", "Our DFT code, r²SCAN single point, 6 runs: from 15 s (12 atoms, 320 k-points) to 39 s (24 atoms, 60 k-points, spin-polarised, light settings) on 16 vCPUs (AMD EPYC), summing to 3.0 min.", "Our DFT code, r²SCAN relaxation (12 atoms, 144 k-points, 6 steps): 25 s on 16 vCPUs (AMD EPYC).", "Our DFT code, r²SCAN single point with band energies (12 atoms, 160 k-points, bands at 170 k-points): 20 s on 16 vCPUs (AMD EPYC).", "Together these used 84 vCPU-minutes."]}}